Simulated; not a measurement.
{"formula": "Zn4V2O9", "space_group": "P2_1", "property": "point defect", "of": {"defect": "Li on Zn's site", "site": ["Zn", "2a", 0.2607, 0.3816, 0.7376]}, "method": {"name": "DD-RSH-CAM supercell at one k-point, with the atoms held where r²SCAN left them after a search in PBEsol, and corrected for its size", "program": "VASP 6.6.1, with our DFT code for the band gap and the permittivities, and pydefect 0.10.1 for the correction", "known_error": "Four deep acceptors' levels were 0.4 to 1.2 eV deeper than measured."}, "notes": ["VASP then ran DD-RSH-CAM on three of the defect's structures and on the perfect cell, with the atoms held. Those are the states that were stable in r²SCAN or might become so, and the hybrid hasn't tested any other charge. The valence-band top is the perfect cell's highest level, moved by r²SCAN's step from its k-point to the true top, and the gap of 5.6 eV is DD-RSH-CAM's by our DFT code. DD-RSH-CAM's share of exact exchange falls from 100% at short range to 23% at long range, which is the inverse of the crystal's electronic permittivity, and is half way between at 0.4 Å. Where a band edge is made of d levels whose shell isn't full, DD-RSH-CAM's gap can be far too wide: by 1 to 3 eV in the monoxides from MnO to NiO (Liu et al., 2020, J. Phys.: Condens. Matter 32, 015502). In our tests it is 0.7 eV too wide in TiO₂, whose shell is empty, and in LiCoO₂, whose cobalt has no moment, it is 6.5 eV where HSE06 gives 4.2.", "This Li has no valence electron left to give once the defect's charge is −1, so at +1 the further holes are on the host's atoms, some of which may have formed a new bond. Only the nearest neighbours are listed, so longer bonds may be left out.", "The remaining notes are on the crystal's structure and ground state.", "In our tests on thirteen oxides of pentavalent V, the gap in r²SCAN was from 13% narrower than the measured one to 30% wider, and more often wider."], "caution": "Some of these results are doubtful; see the notes after them.", "structure": {"cell": {"a": 9.668, "b": 8.135, "c": 10.326, "beta": 117.27}, "sites": [["Zn", "2a", 0.0635, 0, 0.2366], ["Zn", "2a", 0.0664, 0.3882, 0.2273], ["Zn", "2a", 0.1936, 0.7517, 0.0823], ["Zn", "2a", 0.2518, 0.0068, 0.7402], ["Zn", "2a", 0.2607, 0.3816, 0.7376], ["Zn", "2a", 0.285, 0.7031, 0.3885], ["Zn", "2a", 0.3976, 0.4536, 0.2069], ["Zn", "2a", 0.4403, 0.0301, 0.2824], ["V", "2a", 0.0425, 0.7037, 0.5565], ["V", "2a", 0.144, 0.1748, 0.0035], ["V", "2a", 0.3598, 0.1894, 0.5202], ["V", "2a", 0.4678, 0.6776, 0.9696], ["O", "2a", 0.0115, 0.1824, 0.0794], ["O", "2a", 0.0581, 0.878, 0.6616], ["O", "2a", 0.0796, 0.5307, 0.6683], ["O", "2a", 0.0716, 0.3144, 0.8707], ["O", "2a", 0.131, 0.1964, 0.6013], ["O", "2a", 0.1377, 0.9768, 0.9455], ["O", "2a", 0.1848, 0.718, 0.5096], ["O", "2a", 0.1863, 0.1892, 0.3658], ["O", "2a", 0.2214, 0.5411, 0.2342], ["O", "2a", 0.2591, 0.8911, 0.2555], ["O", "2a", 0.3205, 0.2277, 0.1486], ["O", "2a", 0.3456, 0.195, 0.8852], ["O", "2a", 0.3461, 0.6294, 0.0454], ["O", "2a", 0.3825, 0.3713, 0.6076], ["O", "2a", 0.3972, 0.0253, 0.6404], ["O", "2a", 0.4154, 0.8555, 0.878], ["O", "2a", 0.4482, 0.5263, 0.8454], ["O", "2a", 0.4987, 0.1765, 0.4597]], "relaxed_in": "r²SCAN", "starting_structure": "a measured one from the Crystallography Open Database"}, "values": {"host_band_gap_eV": 5.65, "stable_charges": [1, 0, -1], "transition_levels": [{"charges": "+1/0", "above_valence_band_eV": 1.32, "below_conduction_band_eV": 4.33}, {"charges": "0/-1", "above_valence_band_eV": 1.96, "below_conduction_band_eV": 3.69}]}, "ground_state": {"method": "r²SCAN", "program": "our DFT code", "energy_above_hull_meV_per_atom": 8, "magnetic_order": "none"}, "notes_on_the_results": {"notes": ["Charges from +1 to −1 were calculated, in a supercell of 120 atoms whose images lie 10.4 Å apart. There, at one mean-value k-point, away from Γ, VASP relaxed ten defect structures with PBEsol, and then, with r²SCAN, the best at each charge that the defect held. A relaxation stops, often at its first step in the second functional, once it is predicted to gain under 4 meV more in the first or 8 meV in the second, and that gain is counted. One that runs out of steps may have up to 50 meV left. The size correction (after Kumagai and Oba) uses a static permittivity of 10.6 to 14.1 by axis. Of three sites it is on the one that is lowest at a charge of −1, by 0.04 and 0.28 eV in PBEsol. Its other charges were started only there, and on another site its levels may differ. Of the eight sites that Zn has, only three were calculated.", "As the Fermi level rises through the gap, the defect's charge goes from +1 to 0, then −1. (+1/0) lies 1.32 eV above the valence-band top and 4.33 eV below the conduction-band bottom. (0/−1) lies 1.96 eV above the valence-band top and 3.69 eV below the conduction-band bottom.", "Counting from the valence-band top, the study from r²SCAN's energies, in HSE06's gap of 4.0 eV, has (+1/0) unsettled at 0.31 eV; (0/−1) at 0.86 eV. That puts (0/−1) 3.14 eV below HSE06's conduction-band bottom. That study's energy at a charge of 0 isn't plain r²SCAN's, whose self-interaction tends to spread a carrier. The trapped hole's energy is taken from its orbital, as calculated in the same structure without that carrier.", "At a charge of −1, it has 5 O at 1.99 to 2.28 Å, where Zn had 5 O at 1.98 to 2.16 Å. At a charge of 0, with one unpaired electron and 89% of the atoms' spin on one O, it has 5 O at 2.01 to 2.23 Å, where Zn had 5 O at 1.98 to 2.16 Å. At a charge of +1, it has 4 O at 1.89 to 2.11 Å, where Zn had 5 O at 1.98 to 2.16 Å (of which 1 O is now 2.49 Å away), and lies 0.4 Å off the site, and one O atom has moved 1.2 Å off its site.", "At a charge of +1, DD-RSH-CAM leaves a force of 1.5 eV/Å, net of any in the perfect cell, on an atom, so that state might gain up to some tenths of an eV by relaxing. With self-interaction taken out, the study in r²SCAN traps a hole 0.86 eV from the valence-band top, at a charge of 0. Methods can differ by half an eV or more on such a carrier, even on one structure.", "In the study in r²SCAN, the last hole at a charge of +1 is bound hardly more deeply, if at all, than one that traps itself in the perfect crystal, which gains 0.64 eV with its self-interaction avoided. So it may belong or pass to the host, and that charge may not be stable."]}, "run_times": {"this_property": ["Our DFT code, r²SCAN DFPT permittivity and Born charges with their ground state (60 atoms, 24 k-points, further k-points of its own for the field's response): 2.0 min on 16 vCPUs (AMD EPYC).", "Our DFT code, RPA@r²SCAN dielectric matrix at one q-point with its ground state (60 atoms, 1 k-point, 3,011 empty bands, 100 eV screening cutoff): 3.2 min on 16 vCPUs (AMD EPYC).", "Our DFT code, DD-RSH-CAM single point (60 atoms, 20 k-points): 16 min on 32 vCPUs (AMD EPYC).", "Our DFT code, DD-RSH-CAM's screened stand-in single point with band energies (60 atoms, 20 k-points, bands at 2 k-points): 72 min on 32 vCPUs (AMD EPYC).", "Our DFT code, r²SCAN single point (60 atoms, 16 k-points): 45 s on 4 vCPUs (Intel Xeon 6975P-C).", "Our DFT code, HSE06 single point with band energies (60 atoms, 20 k-points, bands at 2 k-points): 34 min on 32 vCPUs (AMD EPYC).", "Our DFT code, r²SCAN single point with band energies (60 atoms, 30 k-points, bands at 4 k-points): 80 s on 4 vCPUs (AMD EPYC 9R45).", "Our DFT code, r²SCAN DFPT Γ-point phonons, permittivity and Born charges with their ground state (60 atoms, 24 k-points, further k-points of its own for the field's response): 14 min on 16 vCPUs (AMD EPYC).", "pydefect, finite-size charge corrections, 19 runs: 2 to 5 s each on 4 vCPUs, summing to 59 s.", "Its runs, timed or not, include those on the perfect crystal, and the semilocal search for the defect's structures."]}}